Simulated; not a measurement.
{"formula": "CuMnPa2O8", "space_group": "P1", "property": "magnetic ground state among collinear orders", "method": {"name": "r²SCAN", "program": "dft", "known_error": "On insulators without a U in our tests, it told rightly whether a magnet has a net moment or is an antiferromagnet in 124 of 135, missed measured ordered moments by 0.4 μB on average, and gave an order to 9 of 22 that really have none. Its competing phases and elements may have used any of our builds. Put on one zero, their energies agreed within 0.13 meV per atom in nine of ten, but about one magnetic run in fifty ended in another state."}, "notes": ["The moments are spins alone, and a site's is that within a sphere whose radius is about 0.4 of its atom's shortest bond.", "A label such as O6 counts that element's sites, in the structure's order.", "The values with spin–orbit coupling rest on a further run, with no atom moved and the spins started along c. All the others leave it out.", "Few compounds of Pa have been made, so a missing competing phase is likelier than usual.", "r²SCAN binds monovalent Cu in oxides too weakly against divalent Cu and the metal, by about 0.1 eV for each Cu atom in our test against measurement. So it makes Cu₂O unstable against CuO and Cu, though the real one is stable."], "caution": "Some of these results are doubtful; see the notes after them.", "structure": {"cell": {"a": 5.006, "b": 5.228, "c": 6.219, "alpha": 109.88, "beta": 107.15, "gamma": 99.42}, "sites": [["Cu", "1a", 0, 0, 0], ["Mn", "1a", 0.3196, 0.7819, 0.6603], ["Pa", "1a", 0.5353, 0.5111, 0.0825], ["Pa", "1a", 0.7725, 0.2336, 0.5434], ["O", "1a", 0.1315, 0.079, 0.749], ["O", "1a", 0.1706, 0.6545, 0.8779], ["O", "1a", 0.4128, 0.2429, 0.243], ["O", "1a", 0.4491, 0.8155, 0.4105], ["O", "1a", 0.5571, 0.5482, 0.7235], ["O", "1a", 0.664, 0.122, 0.8681], ["O", "1a", 0.8468, 0.9221, 0.2282], ["O", "1a", 0.9675, 0.5193, 0.4097]], "relaxed_in": "r²SCAN", "starting_structure": "a calculated one from the Alexandria database"}, "values": {"magnetic_order": "antiferromagnetic", "kind_of_order_is_decided_in_this_method": true, "net_moment_μB_per_formula_unit": 0.0, "site_moments_μB": {"Cu": [0.67, -0.67], "Mn": [2.51, -2.51], "O6": [0.07, -0.07], "O7": [0.06, -0.06], "O1": [0.1, -0.1]}, "with_spin_orbit": {"sizes_of_spin_moments_μB": {"Cu": 0.66, "Mn": 2.51}}, "without_it_on_the_same_k_points": {"sizes_of_spin_moments_μB": {"Cu": 0.67, "Mn": 2.51}}, "list_of_orders": [{"order": "spins opposed in none of the Cu–Mn pairs at 3.05 Å, all at 3.20 Å, none at 4.32 Å and none at 4.54 Å", "energy_meV_per_magnetic_atom": -19.0}, {"order": "the ground state's order (spins opposed in none of the Cu–Mn pairs at 3.05 Å, all at 3.20 Å, all at 4.32 Å and none at 4.54 Å)", "energy_meV_per_magnetic_atom": -18.8}, {"order": "spins opposed in none of the Cu–Mn pairs at 3.05 Å, all at 3.20 Å, none at 4.32 Å and all at 4.54 Å", "energy_meV_per_magnetic_atom": -18.6}, {"order": "spins opposed in none of the Cu–Mn pairs at 3.05 Å, all at 3.20 Å, all at 4.32 Å and all at 4.54 Å", "energy_meV_per_magnetic_atom": -18.4}, {"order": "Cu opposed to Mn (spins opposed in all of the Cu–Mn pairs at 3.05 Å, all at 3.20 Å, all at 4.32 Å and all at 4.54 Å)", "energy_meV_per_magnetic_atom": -14.3}, {"order": "parallel spins", "energy_meV_per_magnetic_atom": 0}]}, "ground_state": {"method": "r²SCAN", "program": "dft", "energy_above_hull_meV_per_atom": 74}, "notes_on_the_results": {"notes": ["By their coarse meshes of k-points, the list's energies can be several meV off.", "The crystal's relaxation began in space group I-4 with 12 atoms in the primitive cell, and didn't keep that symmetry.", "Spins are parallel out to 3.05 Å, and opposed in all of the Cu–Mn pairs at 3.20 Å and in all at 4.32 Å. The spins form alternating (110) layers, 2.9 Å apart.", "This is the lowest state found from 34 collinear starts. The list's distances and energies, per Cu or Mn atom, are from rougher runs with fewer k-points, on one structure close to the final one. With the two compared states relaxed and with the full k-points, this state lies 17.4 meV per Cu or Mn atom below parallel spins. The order that is lowest in the list has no final run to set against this one, so the pattern of the opposed spins is in doubt. The list leaves out further states, from −14.2 up.", "Parallel spins gain 599 meV per Cu or Mn atom on leaving the crystal's symmetry, under which the electrons share a degenerate level's orbitals equally. That comes from filling some of those orbitals rather than others, together with the distortion, and mostly from the filling if the atoms hardly move. The comparison of the orders allows for it.", "Without a U, the gap in r²SCAN of a compound with moments on an open d shell can be several times too narrow."]}}